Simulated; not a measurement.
{"formula": "SrMg4Ir2", "space_group": "P4_2/mnm", "property": "orbital make-up of the electronic states", "method": {"name": "r²SCAN, with Löwdin's projections of the states", "program": "our DFT code", "known_error": "In our tests on 61 crystals, our DFT code and VASP agreed within 0.05 eV on a centre and 1 point on a share nine times in ten, but another choice of orbitals often changes a share by 10 to 60% of itself, and typically moves a centre by 0.1 eV, or by 0.3 for an early metal's d and 0.7 for a metal's p."}, "notes": ["Our DFT code projects the states on free atoms' orbitals, made orthogonal by Löwdin's method, and our own script averages over energy, so counts and shares are approximate.", "A shell's centre is the mean energy of the middle 80% of its filled states, over all its element's atoms, and its marks are the means around their 10% and 90% points. Its count includes its share of the bonds, so a formally empty shell has one too.", "Energies are from the Fermi level, and states are counted down to −12 eV. A shell may have gaps between its marks, so its centre is a mean and needn't be a level. Weight in a distant band can pull a mark far out, and the centre too.", "Densities of states are of both spins, and are converged to about 5%, except beside narrow peaks and in dips. Those at the Fermi level are averaged over about 0.1 eV, so beside a steep edge they take in its tail.", "The empty d shell of Sr is projected on for the shares, and not for the counts.", "The d shell of Sr is wide enough to take in part of the neighbours' states, so its weight at the Fermi level can be too high.", "These states are calculated without spin–orbit coupling, which would split Ir 5d."], "caution": "Some of these results are doubtful; see the notes after them.", "values": {"filled_shells": {"Ir 5d": {"electrons_per_atom": 8.9, "centre_eV": -1.82, "lower_mark_eV": -2.8, "upper_mark_eV": -1.1}}, "states_at_the_fermi_level_per_eV_per_atom": 0.37, "mean_states_per_eV_per_atom_in_ranges_from_the_fermi_level": {"−1.5 to 0 eV": 0.75, "−0.3 to 0 eV": 0.38, "0 to 0.3 eV": 0.42, "0 to 1.5 eV": 0.4}, "shares_at_the_fermi_level_percent": {"Ir 5d": 30, "Sr 4d": 11, "the rest": 60}, "states_at_the_fermi_level_per_eV_per_atom_of_its_element": {"Sr 4d": 0.27, "Ir 5d": 0.38}}, "structure": {"cell": {"a": 8.183, "c": 4.323}, "sites": [["Sr", "2a", 0, 0, 0], ["Mg", "8i", 0.1685, 0.5872, 0], ["Ir", "4f", 0.2729, 0.2729, 0]], "relaxed_in": "r²SCAN", "starting_structure": "a calculated one from the Alexandria database"}, "ground_state": {"method": "r²SCAN", "program": "our DFT code", "energy_above_hull_meV_per_atom": 58, "magnetic_order": "none"}, "notes_on_the_results": {"notes": ["Within 1.5 eV of the Fermi level the density of states, per eV and atom and averaged over about 0.1 eV, is highest (2.32) at −1.40 eV. It stays above half of that from −2.58 to −1.18 eV, which reaches beyond those 1.5 eV. Within 1.5 eV of the Fermi level it is lowest (0.23) at −0.60 eV.", "The rest of the states lies in shells that aren't named, such as most elements' outer s, or in no orbital, as between the atoms. At the Fermi level it is so large that the named shells are a poor description. Most metals' empty p shells aren't projected on, so their neighbours' counts and shares take in part of that weight."]}, "run_times": {"this_property": ["Our DFT code, r²SCAN single point with density of states, 2 runs (14 atoms, 200 k-points, 960-point k-mesh for the density of states): 20 to 25 s each on 16 vCPUs (AMD EPYC).", "Of these, the runs added for the analysis of the shells (methods run: r²SCAN) used 6.7 vCPU-minutes.", "Of these, the runs added for the analysis of the Fermi level (methods run: r²SCAN) used 5.3 vCPU-minutes.", "A calculation may also rest on runs that weren't added for it."]}}